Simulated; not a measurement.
{"formula": "RuO2", "space_group": "P4_2/mnm", "property": "the optical frequencies, with the atoms that move in each", "method": {"name": "lattice dynamics at Γ, starting from the crystal as relaxed in HSE06", "program": "our DFT code", "run_in": "HSE06", "as_run": ["Our DFT code calculated the vibrations at Γ by perturbation theory in HSE06, for the relaxed crystal, in its magnetic order. The force constants come from a coarser k-mesh than usual, on which soft polar vibrations come out too soft."], "in_general": "The harmonic frequencies at the zone centre of the primitive cell are calculated in the ground state's own method and magnetic order, for a metal or an insulator. They leave out the longitudinal shift, anharmonicity and the rest of the zone, so they can't show that a crystal is stable. Against 15 or more crystals' measurements, r²SCAN's and HSE06's highest frequency was typically 2 or 3% off, more if soft. Our DFT code gives the force constants, or VASP the forces on displaced atoms, from which our own scripts take them. The scripts impose the crystal's symmetry and the acoustic sum rule, and find the modes."}, "notes": ["Our DFT code calculated the vibrations at Γ by perturbation theory in HSE06, for the relaxed crystal, in its magnetic order. The force constants come from a coarser k-mesh than usual, on which soft polar vibrations come out too soft."], "values": {"lowest_optical_vibration_at_Γ_in_cm⁻¹": 181, "highest_vibration_at_Γ_without_the_longitudinal_shift_in_cm⁻¹": 792}, "structure": {"cell": {"a": 4.497, "c": 3.096}, "sites": [["Ru", "2a", 0, 0, 0], ["O", "4f", 0.3042, 0.3042, 0]], "relaxed_in": "HSE06", "starting_structure": "a measured one from the Crystallography Open Database"}, "notes_on_the_results": {"notes": ["Optical vibrations at Γ in cm⁻¹, each with the element that has the largest share of its kinetic energy: 181 (94% Ru), 184 (100% O), 310 (×2, 97% Ru), 383 (×2, 86% O), 408 (100% O), 502 (76% O), 563 (×2, 100% O), 589 (94% O), 640 (×2, 87% O), 710 (100% O), 792 (100% O).", "Each element's frequency in cm⁻¹, if one of its atoms moved in every primitive cell, all in step, with the other atoms held, as a root mean square over sites and directions: Ru 272 and O 537. That leaves out the forces between an atom and its own copies, the nearest 3.1 Å away, so an atom that moved alone could be far faster. The root mean square of all the frequencies at Γ, with the three acoustic ones as zero, is 466 cm⁻¹."]}, "run_times": {"this_calculation": ["Our DFT code, HSE06 DFPT Γ-point phonons with their ground state (6 atoms, 175 k-points, spin-polarised): 8.4 min on 16 vCPUs (AMD EPYC)."]}}